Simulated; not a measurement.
{"material": "amorphous SiO₂/largely crystalline HfO₂ with an oxide layer of 50% Ac and 50% Zr", "family": "dipole layers between amorphous silica and largely crystalline hafnia", "design": {"dopant": "Zr", "codopant": "Ac", "share": 50}, "added_cations_1e14_per_cm2": {"Ac": 3.63, "Zr": 3.63}, "method": "Learned potentials made this structure. NEP89 quenched the two films, and PET-MAD relaxed them, and then, with every mass set to 25 u, melted the middle of the stack at 5000 K, held it at 3200 K for 4.5 ps, cooled it to 1400 K in 9 ps and then to 100 K, and relaxed it. r²SCAN at 500 eV (PAW, Γ point, dipole correction) then relaxed it for up to 12 steps, towards 0.12 eV/Å. Atoms tagged 0 stayed where the potentials put them, and those tagged 2 moved as one body. The undoped stacks' and crystalline oxides' values were calculated beforehand in the DFT code, with the same PAW files. A threshold shift is the vacuum step of a blank, which is the same stack with a layer of HfO₂, less this stack's.", "check_against_measurements": "This method missed its check: for six elements, differences between mean shifts were 0.32 V off, where 0.25 was allowed and predicting no change gives 0.44. That supports a large change's direction, and not its size. The other quantities are unchecked. No measured shift was compared for Ac. No measured shift was compared for Zr.", "limits": "There is no silicon channel, gate metal or fixed charge, and the layer was put at the interface by hand. The potentials have no explicit long-range electrostatics. PET-MAD's energies favour large dipoles more than r²SCAN's do, so it probably exaggerates differences between layers. The slab's free faces can set its gap. The melt's height is fixed by an assumed volume for each oxide, which the added thickness mostly repeats.", "note": "This is one small glass. Its step scatters from glass to glass by 0.6 to 1.2 V, depending on the layer, so only the mean of many is a prediction. A state's shares are as the DFT code divides it among the atoms, and another division would give other shares.", "zero_of_the_shifts": "The blank only adds HfO₂ to HfO₂, which should shift nothing, yet its vacuum step lies 0.26 ± 0.05 V from that of the stack with no layer, for an unknown cause. So the zero of these shifts is unsure by about that much, and those from the blank were mostly more negative than the measured ones.", "threshold_shift_of_all_cells_V": {"mean": -0.488, "standard_error": 0.071, "cells": 126, "mean_from_the_stack_with_no_layer": -0.225}, "r2SCAN": {"vacuum_step_hafnia_less_silica_eV": -0.729, "slab_gap_eV": 4.086, "highest_filled_state_shares": {"O": 0.96, "Si": 0.0, "Hf": 0.04, "Zr": 0.0, "Ac": 0.0}, "lowest_empty_state_shares": {"O": 0.41, "Si": 0.02, "Hf": 0.17, "Zr": 0.37, "Ac": 0.04}, "threshold_shift_V": -0.24, "largest_force_left_eV_per_angstrom": 0.091, "dopants": {"Ac": {"effective_coordination_number": 6.19, "oxygen_bond_angstrom": 2.577, "share_of_its_oxygens_on_Si": 0.36, "share_of_its_oxygens_on_Hf": 0.68}, "Zr": {"effective_coordination_number": 5.75, "oxygen_bond_angstrom": 2.127, "share_of_its_oxygens_on_Si": 0.48, "share_of_its_oxygens_on_Hf": 0.64}}, "Si_O_Si_bridges": 40, "oxygens_on_one_Si": 15, "O_O_bonds": 0}, "structure_from_the_learned_potentials": {"cell_angstrom": [10.5, 10.5, 30.0], "elements": "O O O Si O O Si O O Si Si Si O O Si Si O Si O Si O Si Si Si O O Si O Si O O O Si Si O O Si O O Si O O Si O O O O O O O O O O Si O Si Si O O Si O O O O O O O O Si O O O O Hf Hf O O O O O O O O Hf Hf O O Hf O O O Hf O O O O Hf Hf O O O O Hf O Hf O O O Hf O Hf Hf O O O O O Hf Hf Hf O O O Hf Hf O O Hf O Hf O O O Hf O Hf O O O O Hf O Hf O Zr O O O O Ac O O O Zr Zr Ac O O Ac O O Zr O O O Ac", "tags": "0110111100111100010000100000110111010111101111010000110011100111100010102121122122212112121111111122221112222122121112211221221112222211211222111111111111111111111111", "positions_angstrom": [[9.99, 1.163, 5.614], [7.818, 3.592, 10.271], [5.175, 7.862, 13.448], [6.334, 0.602, 7.403], [10.282, 8.23, 9.583], [9.156, 8.635, 16.646], [5.992, 4.681, 13.733], [0.589, 7.988, 12.082], [8.33, 4.993, 8.106], [7.31, 4.896, 9.37], [0.292, 1.978, 9.523], [5.594, 9.597, 9.507], [8.494, 2.276, 12.525], [10.372, 3.361, 10.68], [10.016, 8.405, 7.994], [2.273, 7.023, 7.224], [2.165, 5.665, 6.325], [9.612, 8.719, 15.053], [5.89, 4.426, 8.69], [10.462, 2.546, 6.403], [2.137, 4.033, 8.395], [7.879, 7.685, 6.18], [1.459, 7.96, 13.421], [8.198, 4.75, 6.489], [9.816, 9.944, 7.493], [5.176, 10.099, 6.851], [4.969, 8.501, 7.073], [7.59, 0.715, 6.385], [3.97, 3.684, 11.746], [8.521, 8.31, 11.541], [8.616, 7.689, 7.618], [6.768, 3.926, 14.942], [0.204, 4.863, 11.439], [9.886, 7.668, 11.037], [2.608, 6.528, 8.748], [6.983, 6.168, 10.312], [9.007, 10.452, 6.168], [0.196, 4.655, 13.027], [3.878, 4.744, 10.49], [8.8, 2.563, 11.014], [2.685, 0.035, 11.64], [3.49, 7.952, 6.629], [4.031, 6.939, 14.115], [0.474, 7.631, 14.736], [9.458, 1.294, 10.176], [5.405, 3.817, 12.504], [8.546, 9.016, 5.416], [9.638, 6.026, 11.078], [6.987, 0.029, 8.768], [0.841, 7.789, 7.273], [8.214, 6.169, 5.646], [1.482, 3.083, 6.042], [5.957, 9.027, 10.94], [2.918, 0.193, 13.228], [6.249, 7.796, 6.335], [5.566, 3.624, 7.291], [2.615, 5.136, 9.546], [7.038, 5.768, 13.156], [1.782, 1.429, 9.719], [2.477, 4.132, 6.81], [10.492, 2.224, 7.985], [4.673, 5.45, 14.453], [3.94, 2.243, 11.018], [4.291, 0.135, 9.541], [2.633, 6.842, 13.243], [5.664, 2.043, 7.603], [4.088, 3.887, 6.662], [4.992, 8.235, 8.662], [3.208, 0.947, 10.426], [6.736, 4.058, 6.242], [1.512, 5.304, 10.691], [9.41, 3.754, 6.059], [3.628, 0.298, 22.57], [8.466, 0.231, 20.42], [2.216, 5.554, 23.055], [4.647, 2.692, 17.852], [1.942, 8.884, 20.907], [8.836, 2.056, 24.534], [8.838, 9.052, 24.535], [1.647, 4.011, 18.575], [1.101, 0.305, 22.769], [6.352, 3.806, 22.77], [0.779, 9.056, 24.581], [7.18, 8.776, 17.396], [10.132, 0.304, 24.162], [4.068, 0.88, 19.895], [1.384, 7.254, 18.781], [2.217, 9.054, 23.055], [3.493, 6.455, 17.725], [8.837, 5.556, 24.537], [8.252, 10.389, 18.432], [8.469, 5.029, 19.108], [8.528, 7.914, 14.218], [1.188, 9.107, 16.725], [4.858, 5.55, 19.827], [9.713, 8.619, 19.697], [3.342, 6.822, 19.713], [4.088, 0.815, 17.9], [8.88, 7.299, 22.577], [3.587, 9.052, 24.528], [8.88, 0.3, 22.578], [0.778, 2.056, 24.582], [1.478, 0.506, 15.778], [4.688, 8.196, 19.954], [1.888, 7.105, 16.738], [6.353, 0.307, 22.769], [3.627, 3.802, 22.571], [1.099, 3.804, 22.767], [4.88, 7.304, 24.156], [7.402, 1.836, 20.874], [7.468, 9.056, 23.062], [2.215, 2.056, 23.054], [7.347, 9.065, 20.937], [6.026, 2.055, 24.583], [7.37, 5.591, 20.917], [1.466, 5.286, 15.778], [7.304, 7.099, 18.646], [4.88, 0.304, 24.155], [10.132, 3.804, 24.161], [0.227, 3.351, 17.309], [1.92, 2.275, 20.957], [1.102, 7.304, 22.768], [6.353, 7.306, 22.771], [0.856, 3.956, 20.346], [4.88, 3.804, 24.156], [6.027, 5.554, 24.584], [10.471, 0.512, 19.968], [6.381, 7.309, 20.439], [10.037, 5.605, 20.378], [7.467, 2.056, 23.061], [3.585, 2.053, 24.525], [3.587, 5.556, 24.526], [0.78, 5.554, 24.581], [10.132, 7.304, 24.16], [1.977, 1.376, 13.907], [0.381, 7.398, 20.59], [3.629, 7.3, 22.57], [5.482, 9.919, 17.533], [2.054, 5.658, 20.92], [8.877, 3.803, 22.578], [7.467, 5.555, 23.063], [6.026, 9.057, 24.582], [2.143, 0.37, 20.343], [10.093, 3.272, 15.178], [5.096, 9.437, 15.283], [2.833, 3.82, 12.879], [9.74, 3.339, 19.195], [2.081, 9.399, 13.843], [6.892, 10.256, 15.391], [5.299, 3.106, 20.357], [6.878, 4.03, 18.649], [4.45, 0.106, 13.657], [6.152, 7.712, 16.13], [6.801, 7.46, 11.858], [10.346, 9.919, 18.17], [8.299, 1.545, 14.782], [10.345, 1.216, 17.008], [10.078, 10.242, 14.721], [9.015, 5.578, 14.773], [2.045, 0.356, 18.356], [1.892, 2.551, 16.17], [1.567, 3.647, 14.461], [3.447, 0.103, 16.057], [9.345, 5.001, 17.215], [3.48, 7.689, 15.462], [5.28, 4.955, 17.179]]}, "structure_after_r2SCAN": {"cell_angstrom": [10.5, 10.5, 30.0], "elements": "O O O Si O O Si O O Si Si Si O O Si Si O Si O Si O Si Si Si O O Si O Si O O O Si Si O O Si O O Si O O Si O O O O O O O O O O Si O Si Si O O Si O O O O O O O O Si O O O O Hf Hf O O O O O O O O Hf Hf O O Hf O O O Hf O O O O Hf Hf O O O O Hf O Hf O O O Hf O Hf Hf O O O O O Hf Hf Hf O O O Hf Hf O O Hf O Hf O O O Hf O Hf O O O O Hf O Hf O Zr O O O O Ac O O O Zr Zr Ac O O Ac O O Zr O O O Ac", "tags": "0110111100111100010000100000110111010111101111010000110011100111100010102121122122212112121111111122221112222122121112211221221112222211211222111111111111111111111111", "positions_angstrom": [[9.99, 1.163, 5.614], [7.816, 3.557, 10.219], [5.177, 7.702, 13.336], [6.334, 0.602, 7.403], [10.379, 8.197, 9.528], [9.094, 8.218, 16.319], [6.007, 4.499, 13.565], [0.664, 7.966, 11.921], [8.33, 4.993, 8.106], [7.31, 4.896, 9.37], [0.275, 1.912, 9.507], [5.64, 9.55, 9.534], [8.462, 2.21, 12.454], [10.36, 3.302, 10.6], [10.016, 8.405, 7.994], [2.273, 7.023, 7.224], [2.165, 5.665, 6.325], [9.526, 8.463, 14.737], [5.89, 4.426, 8.69], [10.462, 2.546, 6.403], [2.137, 4.033, 8.395], [7.879, 7.685, 6.18], [1.482, 7.801, 13.269], [8.198, 4.75, 6.489], [9.816, 9.944, 7.493], [5.176, 10.099, 6.851], [4.969, 8.501, 7.073], [7.59, 0.715, 6.385], [3.953, 3.569, 11.649], [8.577, 8.388, 11.333], [8.616, 7.689, 7.618], [6.763, 3.742, 14.792], [0.184, 4.8, 11.373], [9.918, 7.642, 10.955], [2.608, 6.528, 8.748], [7.033, 6.165, 10.314], [9.007, 10.452, 6.168], [0.168, 4.487, 12.935], [3.873, 4.704, 10.464], [8.768, 2.501, 10.95], [2.703, -0.132, 11.519], [3.49, 7.952, 6.629], [4.031, 6.74, 13.943], [0.406, 7.407, 14.475], [9.433, 1.229, 10.13], [5.414, 3.611, 12.36], [8.546, 9.016, 5.416], [9.639, 6.001, 11.054], [6.987, 0.029, 8.768], [0.841, 7.789, 7.273], [8.214, 6.169, 5.646], [1.482, 3.083, 6.042], [6.02, 8.966, 10.956], [2.94, 0.02, 13.101], [6.249, 7.796, 6.335], [5.566, 3.624, 7.291], [2.617, 5.131, 9.538], [7.052, 5.588, 13.019], [1.738, 1.289, 9.652], [2.477, 4.132, 6.81], [10.492, 2.224, 7.985], [4.669, 5.256, 14.248], [3.865, 2.166, 10.877], [4.327, 0.073, 9.494], [2.656, 6.697, 13.042], [5.664, 2.043, 7.603], [4.088, 3.887, 6.662], [4.992, 8.235, 8.662], [3.184, 0.834, 10.334], [6.736, 4.058, 6.242], [1.494, 5.269, 10.658], [9.41, 3.754, 6.059], [3.658, -0.09, 22.332], [8.468, -0.157, 20.198], [2.246, 5.167, 22.817], [4.67, 2.392, 17.601], [1.974, 8.5, 20.664], [8.866, 1.668, 24.297], [8.868, 8.664, 24.298], [1.614, 3.639, 18.392], [1.131, -0.083, 22.532], [6.382, 3.418, 22.532], [0.809, 8.668, 24.344], [7.15, 8.45, 17.14], [10.162, -0.084, 23.924], [4.056, 0.562, 19.654], [1.349, 6.908, 18.563], [2.247, 8.667, 22.818], [3.504, 6.206, 17.533], [8.867, 5.168, 24.299], [8.242, 10.001, 18.204], [8.482, 4.674, 18.94], [8.449, 7.7, 13.822], [1.152, 8.801, 16.51], [4.872, 5.27, 19.634], [9.71, 8.255, 19.485], [3.341, 6.524, 19.517], [4.066, 0.548, 17.668], [8.91, 6.911, 22.34], [3.617, 8.664, 24.29], [8.91, -0.088, 22.341], [0.808, 1.668, 24.345], [1.436, 0.215, 15.584], [4.706, 7.893, 19.732], [1.888, 6.814, 16.564], [6.383, -0.081, 22.532], [3.657, 3.414, 22.334], [1.129, 3.417, 22.529], [4.91, 6.917, 23.919], [7.43, 1.459, 20.657], [7.498, 8.668, 22.825], [2.245, 1.668, 22.817], [7.357, 8.682, 20.715], [6.056, 1.667, 24.345], [7.362, 5.205, 20.689], [1.474, 5.06, 15.559], [7.288, 6.742, 18.406], [4.91, -0.084, 23.918], [10.162, 3.416, 23.923], [0.175, 2.988, 17.161], [1.901, 1.89, 20.732], [1.132, 6.916, 22.531], [6.383, 6.918, 22.534], [0.847, 3.59, 20.161], [4.91, 3.416, 23.918], [6.057, 5.166, 24.346], [10.468, 0.128, 19.733], [6.362, 6.935, 20.2], [10.051, 5.248, 20.196], [7.497, 1.668, 22.824], [3.615, 1.665, 24.288], [3.617, 5.168, 24.289], [0.81, 5.166, 24.344], [10.162, 6.916, 23.923], [1.972, 1.187, 13.746], [0.38, 7.037, 20.378], [3.659, 6.912, 22.332], [5.436, 9.613, 17.269], [2.064, 5.298, 20.688], [8.907, 3.415, 22.341], [7.497, 5.168, 22.826], [6.056, 8.669, 24.345], [2.154, 0.012, 20.096], [10.053, 3.023, 15.049], [5.057, 9.186, 15.103], [2.82, 3.672, 12.783], [9.716, 2.966, 19.045], [2.1, 9.23, 13.747], [6.927, 9.858, 15.228], [5.353, 2.798, 20.102], [6.921, 3.682, 18.382], [4.478, -0.064, 13.514], [6.112, 7.335, 15.94], [6.964, 7.434, 11.932], [10.32, 9.561, 17.951], [8.231, 1.307, 14.66], [10.279, 0.879, 16.81], [10.015, 9.984, 14.492], [9.004, 5.321, 14.697], [2.02, 0.046, 18.119], [1.828, 2.26, 16.013], [1.531, 3.398, 14.318], [3.408, -0.139, 15.837], [9.394, 4.706, 17.09], [3.462, 7.463, 15.291], [5.358, 4.769, 16.941]]}, "run_times": ["melt and quench of 2 cells with the learned potential PET-MAD, 64 runs (166 atoms): 3,029 to 5,940 s each on 4 vCPUs (AMD EPYC, Intel Xeon).", "r²SCAN relaxation, 128 runs (166 atoms): 300 to 3,095 s each on 16 vCPUs (AMD EPYC, Intel Xeon).", "HSE06 single point, 4 runs (166 atoms): 790 to 1,558 s each on 16 vCPUs (AMD EPYC, Intel Xeon)."]}